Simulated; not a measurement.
{"property": "hyperfine couplings of a paramagnetic defect, as ESR and ENDOR would see them", "host": "wurtzite GaN", "formula": "GaN", "defect": "Fe on a site of Ga next to Li on a site of Ga", "symbol": "Fe_Ga–Li_Ga", "charge": 1, "spin_S": "3", "method": "Every coupling is calculated by DFT, and not measured, in the plane-wave PAW program VASP 6.6.1 (a patched build), with the tensors as in Szász, Hornos, Marsman and Gali (Phys. Rev. B 88, 075202). Each is under its method's name: the screened hybrid HSE06; DD-PBE0, an unscreened hybrid with a share of 1/ε∞ = 0.184 of exact exchange (with ε∞ from r²SCAN in our DFT code); the meta-GGA r²SCAN; or the GGA PBEsol. With less exact exchange a trapped carrier tends to spread further. The cell has 156 sites, on r²SCAN's lattice from our DFT code, with the Γ point alone, a cutoff of 435 eV and the PAW files Fe_pv, Ga_d_GW, Li_sv_GW and N. The starting structure and the spin came from an earlier search over sites, shapes and spins, in r²SCAN and HSE06 in our DFT code. HSE06 relaxed it at that spin, aiming at forces under 0.05 eV/Å. Each method was then made self-consistent at that one structure and spin, from HSE06's orbitals. To show the one k-point's error, which is probably smaller in the hybrids, PBEsol was also run on a 2×2×2 Monkhorst–Pack mesh. The contact term includes VASP's perturbative term for the core's polarisation at Fe and N, which VASP finds with a GGA's potential in every method. It leaves out the frozen core's polarisation at Ga. No zero-field splitting is given, since this method can't give one for spins on heavier atoms or on separate anions. The calculation is scalar-relativistic, with no spin–orbit coupling, and so has no g shift and no orbital term. It has no vibrations either. Nuclear spins, moments and abundances are from EasySpin's table, after Stone (IAEA INDC(NDS)-0658 and 0650).", "lab_check": "For transition-metal guests' own nuclei, the method missed its check against 28 measured couplings: HSE06's median error in a coupling's size was 39%, with 8 within 30%. DD-PBE0's was 39%, r²SCAN's 51% and PBEsol's 48%. Even the 16 d³ and d⁵ ions of V to Fe, which have little orbital moment, were all too small in size in HSE06, by 30 to 57%. The 5 d⁷ and d⁸ ions of Co, Ni and Cu, whose orbital term is left out, were all too large, by 15 to 216%. For nuclei other than transition-metal guests' own, the method passed its check against 73 measured couplings of 45 centres: HSE06's median error in a coupling's size was 7%, with 65 within 30%. DD-PBE0's was 7%, r²SCAN's 10% and PBEsol's 19%. HSE06's median error in 16 measured quadrupole couplings' sizes was 8%, and 58 of 71 centres had the point group of their source's model. Signs weren't checked, and many of the measured values were read from abstracts or from others' tables. Another 8 measured centres have no finished calculation.", "known_error": "In tests in HSE06 on a few centres, the largest coupling of the atom with the most spin changed by up to 7% in a cell twice as large (5 centres, in SiC, AlN, Si₃N₄ and HfO₂), by up to 3% with a higher cutoff and finer grids (9 centres), and by under 1% when relaxed further (10). In the first two of those tests, weaker couplings changed by up to 11% and 6%. All of those were at the Γ point. For five more centres in smaller cells of InGaZnO₄, In₂O₃ and ZnO, three of them at a mean-value point, the higher cutoff and finer grids changed none by over 4%. In narrower gaps the spin reaches further, and the errors are larger: for Se⁺ in Si, in PBEsol, 512 sites on a mesh changed the nearest Si's coupling by about 20%, and a weaker one by over a factor of two. Each PAW file was tested on a few small radicals or free ions, against all-electron X2C in PySCF in the same functional, with the coupling's operator by our own code. Each isotope below has VASP's error in a for the worst test with s-like spin, and for the worst with pure p or d spin, whose a comes from polarisation alone, where there was such a test. Those errors are percentages of the all-electron HSE06 value, and a positive one lies on the side away from zero. With p or d spin, much of r²SCAN's and PBEsol's difference from HSE06 in a is this error in the core's treatment, so b and the atoms' spins compare the functionals more fairly. The field gradients weren't tested in that way. Quadrupole couplings of B, Zn, Ga, Ge and In may be somewhat off. Searching 61 defects again, with three times the random moves, found a lower state at 7 of their 183 stable charges (4%).", "definitions": "Couplings are for H = S·A·I, with the state's whole spin S, and include the sign of the isotope's magnetic moment. The isotropic part a is the contact term. The axial part b is half of the dipolar principal value of largest size, so an axial tensor has a + 2b along its axis and a − b across it. At g = 2, 28.0 MHz splits a line by 1 mT. Vzz is the electric field gradient's principal value of largest size, and η is |Vxx − Vyy|/|Vzz|. In the methods other than HSE06, b and Vzz are from the principal values whose axes lie nearest to HSE06's. An atom's spin is the net spin, in electrons, of all the space that is nearer to it than to any other atom, so a vacancy's is shared among its neighbours. The parts by angular momentum are those within its PAW sphere, which misses much of a diffuse orbital and can take in some of a neighbour's. Places are in Å from the defect's middle. They and the axes are in the Cartesian frame of the primitive cell below. A small v is a vacancy.", "notes": ["Another state, with S = 2, was relaxed too, and in HSE06 lies 0.13 eV above this one.", "In HSE06 the opposed spins add to -0.23, with up to -0.23 on one atom. If that is a further unpaired electron, and not just polarisation, one determinant isn't a pure spin state, and these couplings lack the projection on to one, which can change them by a third or more.", "In PBEsol and PBEsol on the mesh a level is partly filled, or a filled one lies above an empty one, so there the state isn't a gapped ground state at this spin.", "Spin lies in the d shell of Fe. Except in high-spin d⁵ and octahedral d³, the missing orbital term can change its couplings by up to a factor of three, or even their sign.", "The quadrupole coupling of Li may be somewhat too large. "], "structure_in_HSE06": {"in_words": "One Fe lies on a 4-fold site of Ga, with 4 N at 1.84 to 1.95 Å. One Li lies on a 4-fold site of Ga, with 4 N at 1.97 to 2.20 Å. Those two atoms are 3.09 Å apart.", "atoms_as_element_x_y_z_spin": ["Fe 0.00 -0.88 -1.27 3.78", "Li 0.00 0.88 1.27 0.07", "N 0.00 -1.03 0.56 -0.23", "N 1.59 -1.79 -1.88 0.10", "N -1.59 -1.79 -1.88 0.10", "N 0.00 0.96 -1.93 0.17", "N 0.00 0.97 3.24 0.05", "N 1.77 1.98 0.60 0.76", "N -1.77 1.98 0.60 0.76"]}, "spin_on_all_atoms_by_element": {"HSE06": {"Fe": 3.78, "Ga": 0.09, "Li": 0.07, "N": 2.07}, "DD-PBE0": {"Fe": 3.63, "Ga": 0.1, "Li": 0.07, "N": 2.21}, "r²SCAN": {"Fe": 3.49, "Ga": 0.09, "Li": 0.06, "N": 2.36}, "PBEsol": {"Fe": 3.2, "Ga": 0.18, "Li": 0.05, "N": 2.58}, "PBEsol on the mesh": {"Fe": 3.18, "Ga": 0.19, "Li": 0.05, "N": 2.57}}, "isotopes": {"⁵⁷Fe": {"I": "1/2", "γ/2π_MHz/T": 1.379, "natural_abundance_percent": 2.119, "tests_on_radicals": {"with pure d spin": {"all_electron_a_in_HSE06_MHz": -40.0, "VASP's_error_percent": {"HSE06": -3, "r²SCAN": 23, "PBEsol": 2}}}}, "⁷Li": {"I": "3/2", "γ/2π_MHz/T": 16.548, "Q_barn": -0.04, "natural_abundance_percent": 92.41, "tests_on_radicals": {"with s-like spin": {"all_electron_a_in_HSE06_MHz": 385, "VASP's_error_percent": {"HSE06": -5, "r²SCAN": -7, "PBEsol": -4}}}}, "⁶⁹Ga": {"I": "3/2", "γ/2π_MHz/T": 10.248, "Q_barn": 0.171, "natural_abundance_percent": 60.108, "tests_on_radicals": {"with s-like spin": {"all_electron_a_in_HSE06_MHz": 1783, "VASP's_error_percent": {"HSE06": -1, "r²SCAN": -3, "PBEsol": 0}}, "with pure p spin": {"all_electron_a_in_HSE06_MHz": -310, "VASP's_error_percent": {"HSE06": 22, "r²SCAN": 31, "PBEsol": 5}}, "VASP's_error_in_b_in_HSE06_percent": -2}}, "¹⁴N": {"I": "1", "γ/2π_MHz/T": 3.078, "Q_barn": 0.02044, "natural_abundance_percent": 99.632, "tests_on_radicals": {"with s-like spin": {"all_electron_a_in_HSE06_MHz": 127, "VASP's_error_percent": {"HSE06": 2, "r²SCAN": 13, "PBEsol": 5}}, "with pure p spin": {"all_electron_a_in_HSE06_MHz": 26.2, "VASP's_error_percent": {"HSE06": 6, "r²SCAN": 67, "PBEsol": 22}}, "VASP's_error_in_b_in_HSE06_percent": 3}}}, "about_the_shells": "No symmetry was imposed on the runs. The approximate point group has those of the crystal's operations that keep the nearby atoms within 0.07 Å (0.2 Å in a flexible network, if its bonds match), and the main spins and their couplings within 15%, in HSE06 or on a mesh if one was run. Spins and tensors are averaged over it, since the supercell and its k-point often have less symmetry than the defect. Where they split like nuclei by more than that, the group found is too low. A shell is the nuclei of one element that lie about as far from the defect's middle and whose principal values match within about 5% of the largest, by symmetry or by chance. Its values are their mean, and its place, neighbours and axis are those of one of them. Only the defect's own atoms, those with the most spin and the most strongly coupled are given, and none that lies nearly as close to the defect's image in the next cell. The values are for one frozen structure, whose spin can be gathered on fewer atoms than ESR finds. A real centre that hops or tunnels between like distortions shows their average, and one on another of the host's sites may differ.", "approximate_point_group": "Cs", "shells": [{"nucleus": "⁵⁷Fe", "count": 1, "role": "the defect's own and the one with the most spin in HSE06", "place_Å": "0.00 -0.88 -1.27", "neighbours": "4 N at 1.84 to 1.95 Å", "spin_on_each_atom": {"HSE06": 3.778, "DD-PBE0": 3.627, "r²SCAN": 3.492, "PBEsol": 3.197, "PBEsol on the mesh": 3.181}, "spin_in_its_sphere_in_HSE06": {"s": 0.018, "p": 0.067, "d": 3.61}, "isotropic_a_MHz": {"HSE06": -10.0, "DD-PBE0": -9.48, "r²SCAN": -6.99, "PBEsol": -7.59, "PBEsol on the mesh": -7.53}, "core's_part_of_a_in_HSE06_MHz": -20.8, "axial_b_MHz": {"HSE06": -1.22, "DD-PBE0": -1.33, "r²SCAN": -1.33, "PBEsol": -1.45, "PBEsol on the mesh": -1.49}, "principal_values_in_HSE06_MHz": [-12.5, -9.24, -8.4], "axis_of_b_in_HSE06": "0.00 -0.24 0.97"}, {"nucleus": "⁷Li", "count": 1, "role": "the defect's own", "place_Å": "0.00 0.88 1.27", "from_the_nearest_atom_with_the_most_spin_Å": 3.09, "neighbours": "4 N at 1.97 to 2.20 Å", "spin_on_each_atom": {"HSE06": 0.066, "DD-PBE0": 0.065, "r²SCAN": 0.057, "PBEsol": 0.049, "PBEsol on the mesh": 0.054}, "spin_in_its_sphere_in_HSE06": {"s": 0.001, "p": 0.007}, "isotropic_a_MHz": {"HSE06": 1.07, "DD-PBE0": 0.41, "PBEsol": -0.68, "PBEsol on the mesh": -0.87}, "axial_b_MHz": {"HSE06": -0.41, "DD-PBE0": -0.35, "r²SCAN": -0.32, "PBEsol": -0.3, "PBEsol on the mesh": -0.29}, "principal_values_in_HSE06_MHz": [1.69, 1.28, 0.25], "axis_of_b_in_HSE06": "0.00 0.99 -0.14", "quadrupole_coupling_eQVzz/h_MHz": {"HSE06": 0.27, "DD-PBE0": 0.25, "r²SCAN": 0.22, "PBEsol": 0.15, "PBEsol on the mesh": 0.16}, "η_in_HSE06": 0.37}, {"nucleus": "⁶⁹Ga", "count": 2, "place_Å": "1.59 3.78 1.34", "from_the_nearest_atom_with_the_most_spin_Å": 5.57, "neighbours": "4 N at 1.93 to 1.95 Å", "spin_on_each_atom": {"HSE06": -0.007, "DD-PBE0": -0.006, "r²SCAN": -0.007, "PBEsol": -0.002, "PBEsol on the mesh": -0.002}, "spin_in_its_sphere_in_HSE06": {"s": -0.006, "p": -0.011, "d": 0.009}, "isotropic_a_MHz": {"HSE06": -17.6, "DD-PBE0": -16.9, "r²SCAN": -17.6, "PBEsol": -12.5, "PBEsol on the mesh": -12.8}, "axial_b_MHz": {"HSE06": 0.3, "DD-PBE0": 0.35, "r²SCAN": 0.37, "PBEsol": 0.37, "PBEsol on the mesh": 0.41}, "principal_values_in_HSE06_MHz": [-18.0, -17.9, -17.0], "axis_of_b_in_HSE06": "0.50 0.86 0.12", "quadrupole_coupling_eQVzz/h_MHz": {"HSE06": 14.3, "DD-PBE0": 13.5, "r²SCAN": 11.9, "PBEsol": 9.34, "PBEsol on the mesh": 9.81}, "η_in_HSE06": 0.08}, {"nucleus": "⁶⁹Ga", "count": 2, "place_Å": "-3.23 0.93 1.35", "from_the_nearest_atom_with_the_most_spin_Å": 4.54, "neighbours": "4 N at 1.93 to 1.95 Å", "spin_on_each_atom": {"HSE06": -0.006, "DD-PBE0": -0.005, "r²SCAN": -0.006, "PBEsol": 0.0, "PBEsol on the mesh": 0.0}, "spin_in_its_sphere_in_HSE06": {"s": -0.006, "p": -0.011, "d": 0.009}, "isotropic_a_MHz": {"HSE06": -17.3, "DD-PBE0": -16.6, "r²SCAN": -17.1, "PBEsol": -12.1, "PBEsol on the mesh": -12.4}, "axial_b_MHz": {"HSE06": 0.28, "DD-PBE0": 0.34, "r²SCAN": 0.37, "PBEsol": 0.45, "PBEsol on the mesh": 0.45}, "principal_values_in_HSE06_MHz": [-17.6, -17.6, -16.8], "axis_of_b_in_HSE06": "0.98 -0.06 -0.21", "quadrupole_coupling_eQVzz/h_MHz": {"HSE06": 14.4, "DD-PBE0": 13.6, "r²SCAN": 12.0, "PBEsol": 9.58, "PBEsol on the mesh": 10.2}, "η_in_HSE06": 0.11}, {"nucleus": "⁶⁹Ga", "count": 2, "place_Å": "1.62 -1.84 1.31", "from_the_nearest_atom_with_the_most_spin_Å": 3.2, "neighbours": "4 N at 1.93 to 1.96 Å", "spin_on_each_atom": {"HSE06": 0.017, "DD-PBE0": 0.018, "r²SCAN": 0.019, "PBEsol": 0.023, "PBEsol on the mesh": 0.023}, "spin_in_its_sphere_in_HSE06": {"s": 0.005, "p": 0.016, "d": -0.001}, "isotropic_a_MHz": {"HSE06": 14.0, "DD-PBE0": 12.8, "r²SCAN": 13.4, "PBEsol": 13.1, "PBEsol on the mesh": 13.4}, "axial_b_MHz": {"HSE06": 1.44, "DD-PBE0": 1.57, "r²SCAN": 1.7, "PBEsol": 1.98, "PBEsol on the mesh": 1.99}, "principal_values_in_HSE06_MHz": [16.9, 12.7, 12.4], "axis_of_b_in_HSE06": "0.85 -0.40 0.35", "quadrupole_coupling_eQVzz/h_MHz": {"HSE06": 12.0, "DD-PBE0": 11.3, "r²SCAN": 9.87, "PBEsol": 9.54, "PBEsol on the mesh": 9.86}, "η_in_HSE06": 0.48}, {"nucleus": "¹⁴N", "count": 2, "place_Å": "1.77 1.98 0.60", "from_the_nearest_atom_with_the_most_spin_Å": 3.85, "neighbours": "3 Ga at 1.95 to 1.96 Å and 1 Li at 2.20 Å", "spin_on_each_atom": {"HSE06": 0.76, "DD-PBE0": 0.717, "r²SCAN": 0.652, "PBEsol": 0.469, "PBEsol on the mesh": 0.506}, "spin_in_its_sphere_in_HSE06": {"s": 0.019, "p": 0.504}, "isotropic_a_MHz": {"HSE06": 4.12, "DD-PBE0": 3.62, "r²SCAN": 7.15, "PBEsol": 2.17, "PBEsol on the mesh": 2.33}, "core's_part_of_a_in_HSE06_MHz": -5.98, "axial_b_MHz": {"HSE06": 5.89, "DD-PBE0": 5.59, "r²SCAN": 5.14, "PBEsol": 3.43, "PBEsol on the mesh": 3.74}, "principal_values_in_HSE06_MHz": [15.9, -1.79, -1.75], "axis_of_b_in_HSE06": "0.81 0.47 -0.35", "quadrupole_coupling_eQVzz/h_MHz": {"HSE06": 4.42, "DD-PBE0": 4.02, "r²SCAN": 3.31, "PBEsol": 1.44, "PBEsol on the mesh": 1.82}, "η_in_HSE06": 0.04}, {"nucleus": "⁶⁹Ga", "count": 2, "place_Å": "1.60 1.89 -1.35", "from_the_nearest_atom_with_the_most_spin_Å": 3.2, "neighbours": "4 N at 1.93 to 1.96 Å", "spin_on_each_atom": {"HSE06": 0.006, "DD-PBE0": 0.007, "r²SCAN": 0.005, "PBEsol": 0.012, "PBEsol on the mesh": 0.012}, "spin_in_its_sphere_in_HSE06": {"s": -0.004, "p": -0.003, "d": 0.013}, "isotropic_a_MHz": {"HSE06": -11.2, "DD-PBE0": -10.1, "r²SCAN": -10.6, "PBEsol": -3.85, "PBEsol on the mesh": -3.92}, "axial_b_MHz": {"HSE06": 1.07, "DD-PBE0": 1.07, "r²SCAN": 1.01, "PBEsol": 1.09, "PBEsol on the mesh": 1.1}, "principal_values_in_HSE06_MHz": [-12.5, -12.0, -9.09], "axis_of_b_in_HSE06": "0.69 0.46 0.56", "quadrupole_coupling_eQVzz/h_MHz": {"HSE06": 15.1, "DD-PBE0": 13.9, "r²SCAN": 11.7, "PBEsol": 7.55, "PBEsol on the mesh": 8.35}, "η_in_HSE06": 0.46}, {"nucleus": "¹⁴N", "count": 1, "place_Å": "0.00 -1.03 0.56", "from_the_nearest_atom_with_the_most_spin_Å": 1.84, "neighbours": "1 Fe at 1.84 Å, 2 Ga at 1.96 Å and 1 Li at 2.04 Å", "spin_on_each_atom": {"HSE06": -0.227, "DD-PBE0": -0.121, "r²SCAN": -0.015, "PBEsol": 0.114, "PBEsol on the mesh": 0.11}, "spin_in_its_sphere_in_HSE06": {"s": -0.001, "p": -0.172}, "isotropic_a_MHz": {"HSE06": 1.72, "DD-PBE0": 2.05, "r²SCAN": 2.53, "PBEsol": 2.81, "PBEsol on the mesh": 2.73}, "core's_part_of_a_in_HSE06_MHz": 1.99, "axial_b_MHz": {"HSE06": -3.63, "DD-PBE0": -2.96, "r²SCAN": -2.31, "PBEsol": -1.53, "PBEsol on the mesh": -1.56}, "principal_values_in_HSE06_MHz": [6.13, -5.54, 4.55], "axis_of_b_in_HSE06": "0.00 0.59 0.81", "quadrupole_coupling_eQVzz/h_MHz": {"HSE06": 3.48, "DD-PBE0": 2.95, "r²SCAN": 2.27, "PBEsol": 1.57, "PBEsol on the mesh": 1.62}, "η_in_HSE06": 0.39}], "agreement_between_methods": {"about": "Each is against HSE06. The overlap is 1 − Σ|s − s′|/Σ(|s| + |s′|) over all atoms, and is 1 where their spins are the same. The counts and the mean are over the shells above that have a principal value of 5 MHz or more in HSE06, and the mean is of the changes' sizes, in the principal value whose axis lies nearest to that of HSE06's largest.", "DD-PBE0": {"overlap_of_the_atoms'_spins": 0.96, "shells_with_the_same_sign_of_a": "7 of 7", "same_strongest_shell": true, "mean_change_in_the_largest_principal_value_percent": 5}, "r²SCAN": {"overlap_of_the_atoms'_spins": 0.92, "shells_with_the_same_sign_of_a": "7 of 7", "same_strongest_shell": true, "mean_change_in_the_largest_principal_value_percent": 6}, "PBEsol": {"overlap_of_the_atoms'_spins": 0.81, "shells_with_the_same_sign_of_a": "7 of 7", "same_strongest_shell": false, "mean_change_in_the_largest_principal_value_percent": 27}}, "host_crystal": {"space_group": "P6_3mc", "primitive_cell_Å": ["3.1839 0.0000 0.0000", "-1.5920 2.7574 0.0000", "0.0000 0.0000 5.1846"], "supercell_matrix": [[3, -1, 1], [-2, -3, 2], [1, -2, -2]], "nearest_image_Å": 12.6}, "run_times": ["a rough start in PBEsol or PBEsol+U, an HSE06 relaxation, and the couplings in HSE06 and then in the three other methods, and in PBEsol on a mesh, in VASP (156 atoms): 18,845 s on 32 vCPUs (AMD EPYC).", "a rough start in PBEsol or PBEsol+U and an HSE06 relaxation of the other state, in VASP (156 atoms): 8,960 s on 32 vCPUs (Intel Xeon)."]}